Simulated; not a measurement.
{"formula": "NaGaSi2O6", "space_group": "C2/c", "property": "spin–orbit splittings at the band edges", "method": {"name": "r²SCAN with spin–orbit coupling", "program": "dft", "known_error": "In our tests on 11 semiconductors with no atom heavier than tellurium, r²SCAN's split-off energies were typically 5% under the measured ones (in Carrier and Wei, arXiv:cond-mat/0403409), while its gaps are usually too narrow, and its spin splittings have had only one test against measurement (Sakano et al., arXiv:1205.3005)."}, "notes": ["The bands, and so the gap, were made self-consistent with spin–orbit coupling, with no atom moved.", "The crystal has an inversion, which with time reversal keeps every level twofold, so no band's spins are split.", "Coordinates of k are in the reciprocal axes of the conventional cell.", "The remaining notes are on the crystal's structure and ground state.", "The gap in r²SCAN is typically 20 to 30% too narrow, by our tests."], "values": {"r²SCAN_gap_without_the_coupling_eV": 5.32, "r²SCAN_gap_with_the_coupling_eV": 5.32, "valence_top_at": "near k = (0, 0.56, 0)", "conduction_bottom_at": "Γ", "valence_spin_splitting_meV": 0, "valence_spin_splitting_coefficient_α_eV_Å": 0, "conduction_spin_splitting_meV": 0, "conduction_spin_splitting_coefficient_α_eV_Å": 0}, "structure": {"cell": {"a": 9.566, "b": 8.696, "c": 5.277, "beta": 107.73}, "sites": [["Na", "4e", 0, 0.2001, 0.25], ["Ga", "4e", 0, 0.5976, 0.25], ["Si", "8f", 0.2087, 0.0913, 0.7668], ["O", "8f", 0.1121, 0.4215, 0.1341], ["O", "8f", 0.1408, 0.2592, 0.6965], ["O", "8f", 0.1472, 0.0098, 0.9914]], "relaxed_in": "r²SCAN", "starting_structure": "a measured one from the Crystallography Open Database"}, "ground_state": {"method": "r²SCAN", "program": "dft", "energy_above_hull_meV_per_atom": 0, "magnetic_order": "none"}, "notes_on_the_results": {"notes": ["Without the coupling, neither edge is a threefold level that lies clear of the other bands, so no split-off energy is given."]}, "run_times": {"this_property": ["r²SCAN+SOC single point with band energies (20 atoms, 45 k-points, with a search for the band edges over many further k-points): 17 s on 16 vCPUs (AMD EPYC)."]}}